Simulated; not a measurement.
{"formula": "Ca2BiVO6", "space_group": "Cmc2_1", "property": "second-order optical susceptibility", "method": {"name": "r²SCAN perturbation theory to third order, for the electrons at low frequency with the ions held", "program": "The DFT code, with our own scripts for the figures over directions", "known_error": "In our tests on 17 crystals with gaps over 1.5 eV in r²SCAN, a main entry was typically 15% from the one measured with infrared light and at worst 3 times it, in NaNO₂, and small entries were far rougher."}, "notes": ["The response has local fields but no excitons, and keeps r²SCAN's own gap, which is about 3.3 eV on its k-mesh, though a mesh can miss the band edges.", "d is half of χ⁽²⁾, in Voigt's notation with x, y and z along a, b and c. Symmetry, and Kleinman's at low frequency, gives the entries that aren't listed, and all change sign in the inverted crystal.", "A powder's d is Kurtz and Perry's root mean square over orientations, which ignores phase matching. The largest d is a size, without its sign.", "Miller's ratio is the powder's d over the cube of the mean linear susceptibility.", "Where a cation has a lone pair, as Pb, Bi and Sn can, r²SCAN can greatly overstate the polar distortion, as it did in PbTiO₃ and Sn₂P₂S₆.", "The tests that give the known error had no compound of Bi.", "The values leave out spin–orbit coupling."], "structure": {"cell": {"a": 8.877, "b": 11.937, "c": 5.545}, "sites": [["Ca", "8b", 0.1965, 0.1064, 0], ["Bi", "4a", 0, 0.4099, 0.0139], ["V", "4a", 0, 0.1836, 0.4523], ["O", "4a", 0, 0.0534, 0.3216], ["O", "4a", 0, 0.1825, 0.7621], ["O", "8b", 0.1525, 0.496, 0.7532], ["O", "8b", 0.1559, 0.2475, 0.3343]], "relaxed_in": "r²SCAN", "starting_structure": "a calculated one from the Materials Project"}, "values": {"powder_d_pm_per_V": 1.88, "largest_d_with_pump_and_harmonic_polarised_alike_pm_per_V": 3.98, "light_polarised_for_that_d": "along c", "d_pm_per_V": {"d33": 3.98, "d32": -1.52, "d31": -1.47}, "refractive_indices_for_light_polarised": {"along a": 1.898, "along b": 1.922, "along c": 2.063}, "miller_ratio_pm_per_V": 0.081}, "ground_state": {"method": "r²SCAN", "program": "dft", "energy_above_hull_meV_per_atom": 0, "magnetic_order": "none"}, "notes_on_the_results": {"notes": ["The remaining notes are on the crystal's structure and ground state.", "Without spin–orbit coupling, a wide gap in r²SCAN of an oxide of Bi is typically within about 10% of the measured edge of absorption."]}, "run_times": {"this_property": ["r²SCAN DFPT Raman tensors and χ⁽²⁾ with their ground state (20 atoms, 3×3×3 k-mesh, 36-point k-mesh for the density and further k-points of its own for the field's response): 2.3 min on 16 vCPUs (AMD EPYC)."]}}